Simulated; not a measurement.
{"material": "amorphous Mg₀.₉Zr₀.₁O₁.₁ on 4H-SiC", "family": "amorphous insulators on GaN and silicon carbide", "design": {"channel": "4H-SiC", "host": "Mg", "guest": "Zr", "share": 0.1, "nitrogen": 0}, "what": "one cell of amorphous Mg₀.₉Zr₀.₁O₁.₁", "formula": "Mg54Zr6O66", "method": "Quenched from the melt with the learned potential PET-MAD, which also gave the vibrations, and relaxed with its cell in r²SCAN (our DFT code). The gap with vibrations is from one snapshot, so its difference from the gap at rest is noisy. A gap is at Γ. It passes over one filled level for every 20 anions, and up to as many empty ones that are spread over fewer than ten atoms. The optical permittivity is from r²SCAN in VASP.", "check_against_measurements": {"summary": "Barriers for holes were compared with 18 photoemission values from three groups, mostly of simple oxides on GaN. A change of insulator within one group's values was 0.63 eV off, against 1.03 eV for predicting no change, but among the metal oxides alone it was hardly better than predicting no change. Barriers for electrons failed the same check (1.6 eV off, no better than no change), and oxynitrides, the interface's own dipole and the other properties are unchecked.", "properties": {"barrier for holes": {"bar": "missed, with an error in a change of 0.63 eV, where 0.5 was allowed and predicting no change gives 1.03", "least_change_taken_as_resolved": "0.65 eV"}}, "failed": {"barrier for electrons": "an error in a change of 1.63 eV, against a bar of 0.50 and 1.60 for predicting no change"}}, "known_limit": "Against 12 measured cases on GaN and SiC, ten of this method's conduction edges were within about 0.8 eV, as often high as low. MgO's was about 3 eV too low, and that of an oxide of Al and Ti 1.5 eV too high. So a change in the barrier for electrons between insulators was no better than predicting none.", "caveats": ["By our own rule, a cell is partly crystallised if its cations' strongest Bragg peak is over half a perfect crystal's. Glassy ones have 0.15 to 0.4 of it, and some lie between.", "The hybrid's gaps of these glasses can miss those of real films by about 2 eV either way. Silica's is 9.9 eV against a measured 8.9 (Afanas'ev and Stesmans, 2000), and MgO's barriers on GaN are 2.3 eV for holes and 0.1 for electrons, against a measured 1.2 and 2.8 (Supardan and colleagues, 2019)."], "quench_ps": 14.7, "partly_crystallised": false, "density_g_cm3": 3.273, "optical_permittivity_zz": 3.07, "gap_ev": {"r2scan": 3.763, "hse06": 4.718, "dielectric_dependent_pbe0": 6.155, "dielectric_dependent_pbe0_with_vibrations": 5.95}, "cations": {"Mg": {"anions_around": 4.63, "median_bond_angstrom": 2.029}, "Zr": {"anions_around": 6.0, "median_bond_angstrom": 2.121}}, "largest_force_left_ev_angstrom": 0.018, "structure_from_learned_potential": {"lattice_angstrom": [[11.387, 0.0, 0.0], [0.0, 11.387, 0.0], [0.0, 0.0, 11.387]], "sites_fractional": [["O", 0.424, 0.7231, 0.2925], ["Mg", 0.5424, 0.727, 0.9775], ["O", 0.4552, 0.1327, 0.9704], ["Mg", 0.0499, 0.9965, 0.0414], ["O", 0.2959, 0.2622, 0.4288], ["O", 0.3289, 0.5268, 0.4845], ["O", 0.5693, 0.5915, 0.8728], ["O", 0.8002, 0.0165, 0.3253], ["Mg", 0.396, 0.9031, 0.2738], ["Mg", 0.9863, 0.0024, 0.8118], ["O", 0.6853, 0.7272, 0.6989], ["O", 0.2033, 0.7289, 0.5448], ["O", 0.61, 0.6642, 0.1239], ["O", 0.7927, 0.8333, 0.5104], ["Mg", 0.8161, 0.1565, 0.0276], ["O", 0.944, 0.5653, 0.9997], ["Mg", 0.4064, 0.2577, 0.8624], ["O", 0.18, 0.3216, 0.6511], ["Mg", 0.017, 0.2808, 0.7197], ["Mg", 0.2966, 0.624, 0.6401], ["Mg", 0.7324, 0.3349, 0.2204], ["Mg", 0.4457, 0.7523, 0.471], ["Mg", 0.0765, 0.7553, 0.216], ["Mg", 0.1921, 0.4411, 0.7885], ["Mg", 0.0637, 0.0342, 0.5831], ["Mg", 0.3375, 0.0984, 0.0998], ["O", 0.0728, 0.9801, 0.4103], ["Mg", 0.889, 0.642, 0.357], ["Mg", 0.5633, 0.2373, 0.0409], ["Mg", 0.9541, 0.5247, 0.816], ["O", 0.9712, 0.1201, 0.9585], ["O", 0.0733, 0.8917, 0.9108], ["O", 0.8978, 0.1007, 0.5424], ["O", 0.587, 0.6515, 0.428], ["Mg", 0.1442, 0.3191, 0.4823], ["O", 0.5753, 0.4245, 0.3117], ["O", 0.5796, 0.8695, 0.8897], ["O", 0.6178, 0.9925, 0.6136], ["O", 0.0087, 0.3617, 0.878], ["Mg", 0.57, 0.8553, 0.7133], ["Mg", 0.1071, 0.5379, 0.0676], ["O", 0.2263, 0.8319, 0.2582], ["O", 0.3881, 0.5232, 0.1821], ["O", 0.3543, 0.9191, 0.0677], ["Mg", 0.355, 0.3755, 0.5995], ["Mg", 0.4924, 0.2627, 0.3046], ["Mg", 0.8402, 0.9048, 0.1994], ["Mg", 0.1684, 0.5956, 0.4135], ["O", 0.5761, 0.9176, 0.3026], ["Mg", 0.8257, 0.2537, 0.5226], ["O", 0.8325, 0.3136, 0.3612], ["O", 0.3622, 0.9024, 0.4569], ["O", 0.4752, 0.3864, 0.9768], ["Zr", 0.7944, 0.6224, 0.1098], ["O", 0.3705, 0.258, 0.1757], ["Zr", 0.3067, 0.6855, 0.1615], ["O", 0.233, 0.4786, 0.9595], ["O", 0.7953, 0.742, 0.2462], ["Mg", 0.7499, 0.6508, 0.834], ["Mg", 0.4533, 0.9731, 0.9295], ["O", 0.1386, 0.7177, 0.0462], ["Mg", 0.714, 0.6879, 0.5384], ["Mg", 0.5524, 0.5011, 0.1466], ["Mg", 0.3911, 0.5387, 0.9024], ["O", 0.335, 0.9354, 0.8141], ["O", 0.128, 0.3592, 0.1432], ["Zr", 0.2453, 0.8206, 0.9191], ["O", 0.7829, 0.4787, 0.8362], ["Mg", 0.2227, 0.2297, 0.2615], ["O", 0.4095, 0.2247, 0.6895], ["O", 0.8201, 0.9632, 0.7923], ["O", 0.3723, 0.6942, 0.9877], ["O", 0.0596, 0.4574, 0.4219], ["O", 0.8991, 0.3619, 0.6319], ["O", 0.1581, 0.1122, 0.1142], ["Mg", 0.5532, 0.16, 0.6141], ["O", 0.8003, 0.7521, 0.9822], ["O", 0.2235, 0.7305, 0.7743], ["O", 0.6213, 0.2078, 0.1969], ["Mg", 0.7375, 0.3854, 0.695], ["Mg", 0.0757, 0.7215, 0.6826], ["Zr", 0.9812, 0.3706, 0.2718], ["O", 0.2434, 0.0368, 0.5975], ["Mg", 0.9801, 0.7408, 0.9434], ["O", 0.0287, 0.7314, 0.3838], ["O", 0.3596, 0.4947, 0.7365], ["O", 0.8201, 0.5648, 0.4887], ["O", 0.0057, 0.9085, 0.1742], ["Mg", 0.7379, 0.9111, 0.9355], ["Mg", 0.8507, 0.3894, 0.9797], ["Mg", 0.1893, 0.8456, 0.4279], ["O", 0.0065, 0.877, 0.6354], ["Mg", 0.9415, 0.1008, 0.3752], ["Mg", 0.6655, 0.4851, 0.4506], ["Mg", 0.844, 0.8247, 0.6861], ["Mg", 0.9512, 0.8645, 0.466], ["O", 0.7107, 0.2706, 0.9504], ["O", 0.8945, 0.2915, 0.1237], ["O", 0.0657, 0.2252, 0.3481], ["Mg", 0.4415, 0.5423, 0.3542], ["Mg", 0.2364, 0.1608, 0.7219], ["Zr", 0.0943, 0.25, 0.9944], ["O", 0.1689, 0.5981, 0.2323], ["Mg", 0.3028, 0.8685, 0.655], ["O", 0.7045, 0.2255, 0.6427], ["O", 0.4425, 0.743, 0.6447], ["Mg", 0.5369, 0.5972, 0.6996], ["Mg", 0.321, 0.3942, 0.087], ["O", 0.9212, 0.6962, 0.7823], ["Mg", 0.7704, 0.0684, 0.6663], ["Mg", 0.6833, 0.9549, 0.4483], ["O", 0.3058, 0.0608, 0.2882], ["O", 0.9021, 0.529, 0.2292], ["Mg", 0.6091, 0.748, 0.2763], ["Mg", 0.147, 0.9897, 0.2502], ["O", 0.2342, 0.2374, 0.8909], ["O", 0.5108, 0.1523, 0.4449], ["Mg", 0.9633, 0.4984, 0.5604], ["Mg", 0.6347, 0.4346, 0.9207], ["Mg", 0.6616, 0.0471, 0.2236], ["O", 0.0764, 0.5423, 0.6912], ["O", 0.613, 0.4714, 0.6129], ["O", 0.0659, 0.122, 0.7296], ["Zr", 0.3479, 0.0884, 0.4606], ["O", 0.7107, 0.4605, 0.087], ["O", 0.7546, 0.0028, 0.0796]]}, "structure_after_r2scan": {"lattice_angstrom": [[11.109, -0.101, 0.294], [-0.101, 11.715, 0.127], [0.294, 0.127, 11.378]], "sites_fractional": [["O", 0.4242, 0.7138, 0.3008], ["Mg", 0.5561, 0.7296, 0.9835], ["O", 0.4611, 0.133, 0.9782], ["Mg", 0.0921, 0.0009, 0.0288], ["O", 0.2525, 0.2312, 0.4257], ["O", 0.3501, 0.4776, 0.5018], ["O", 0.5722, 0.5938, 0.8833], ["O", 0.8077, 0.0028, 0.3223], ["Mg", 0.4027, 0.8882, 0.2966], ["Mg", 0.9793, 0.0225, 0.8255], ["O", 0.678, 0.7286, 0.704], ["O", 0.2248, 0.6927, 0.5083], ["O", 0.6059, 0.6558, 0.1311], ["O", 0.7881, 0.819, 0.5004], ["Mg", 0.8141, 0.1611, 0.0347], ["O", 0.938, 0.5678, 0.9911], ["Mg", 0.4079, 0.2578, 0.8787], ["O", 0.1896, 0.3304, 0.6721], ["Mg", 0.0225, 0.2863, 0.7248], ["Mg", 0.2731, 0.6042, 0.6487], ["Mg", 0.7297, 0.3394, 0.2228], ["Mg", 0.4113, 0.7289, 0.4763], ["Mg", 0.0756, 0.7634, 0.199], ["Mg", 0.206, 0.4172, 0.8198], ["Mg", 0.065, 0.0334, 0.5805], ["Mg", 0.3321, 0.1131, 0.1039], ["O", 0.0921, 0.9876, 0.3995], ["Mg", 0.8732, 0.6598, 0.36], ["Mg", 0.5674, 0.2391, 0.0456], ["Mg", 0.9627, 0.5304, 0.8127], ["O", 0.9782, 0.1204, 0.969], ["O", 0.0694, 0.8992, 0.8949], ["O", 0.8962, 0.0846, 0.531], ["O", 0.591, 0.6305, 0.4247], ["Mg", 0.2079, 0.372, 0.5057], ["O", 0.5765, 0.4139, 0.3074], ["O", 0.5768, 0.8766, 0.9053], ["O", 0.6136, 0.9862, 0.6135], ["O", 0.0165, 0.3687, 0.8828], ["Mg", 0.55, 0.8536, 0.7252], ["Mg", 0.0987, 0.551, 0.0629], ["O", 0.2364, 0.8227, 0.2489], ["O", 0.3837, 0.5183, 0.1951], ["O", 0.2778, 0.9596, 0.0186], ["Mg", 0.4301, 0.3941, 0.6338], ["Mg", 0.4907, 0.2579, 0.304], ["Mg", 0.8474, 0.9073, 0.1851], ["Mg", 0.1388, 0.6087, 0.392], ["O", 0.5795, 0.907, 0.3073], ["Mg", 0.8422, 0.2459, 0.5161], ["O", 0.8096, 0.3472, 0.3756], ["O", 0.3465, 0.8916, 0.4652], ["O", 0.4769, 0.3864, 0.9878], ["Zr", 0.7936, 0.6226, 0.1086], ["O", 0.3637, 0.262, 0.186], ["Zr", 0.3136, 0.6762, 0.1681], ["O", 0.238, 0.4934, 0.9742], ["O", 0.7968, 0.7486, 0.2346], ["Mg", 0.7521, 0.6477, 0.829], ["Mg", 0.4439, 0.9813, 0.9253], ["O", 0.124, 0.7221, 0.0286], ["Mg", 0.7021, 0.6796, 0.5435], ["Mg", 0.5495, 0.4929, 0.1466], ["Mg", 0.3956, 0.5488, 0.9163], ["O", 0.3732, 0.9107, 0.7956], ["O", 0.1264, 0.369, 0.1563], ["Zr", 0.2396, 0.8217, 0.9072], ["O", 0.7866, 0.4787, 0.8256], ["Mg", 0.1955, 0.2362, 0.2662], ["O", 0.4219, 0.2339, 0.709], ["O", 0.8237, 0.9615, 0.7839], ["O", 0.3756, 0.7123, 0.9967], ["O", 0.0725, 0.4561, 0.4239], ["O", 0.9037, 0.352, 0.63], ["O", 0.1512, 0.1298, 0.1336], ["Mg", 0.5457, 0.1484, 0.6122], ["O", 0.7929, 0.7523, 0.9771], ["O", 0.2129, 0.7453, 0.7534], ["O", 0.6301, 0.2016, 0.1975], ["Mg", 0.7372, 0.3705, 0.6968], ["Mg", 0.0694, 0.7206, 0.6675], ["Zr", 0.978, 0.3862, 0.2865], ["O", 0.252, 0.0394, 0.6076], ["Mg", 0.9749, 0.7504, 0.9287], ["O", 0.0243, 0.7426, 0.3727], ["O", 0.368, 0.5044, 0.7545], ["O", 0.8251, 0.5682, 0.4986], ["O", 0.0192, 0.9162, 0.164], ["Mg", 0.7391, 0.9141, 0.9352], ["Mg", 0.8516, 0.395, 0.9767], ["Mg", 0.1748, 0.8343, 0.4312], ["O", 0.0191, 0.8652, 0.5993], ["Mg", 0.9506, 0.0886, 0.3621], ["Mg", 0.6832, 0.4686, 0.4488], ["Mg", 0.8442, 0.8253, 0.6763], ["Mg", 0.9419, 0.8783, 0.4462], ["O", 0.7165, 0.2744, 0.9472], ["O", 0.8974, 0.2993, 0.1201], ["O", 0.0237, 0.2335, 0.338], ["Mg", 0.4525, 0.5268, 0.364], ["Mg", 0.2409, 0.1745, 0.7115], ["Zr", 0.0783, 0.2576, 0.0199], ["O", 0.1551, 0.6043, 0.2203], ["Mg", 0.311, 0.8704, 0.6468], ["O", 0.7029, 0.2175, 0.6334], ["O", 0.4417, 0.731, 0.6404], ["Mg", 0.5319, 0.6011, 0.7099], ["Mg", 0.3116, 0.3962, 0.0991], ["O", 0.9215, 0.6988, 0.7734], ["Mg", 0.7664, 0.0637, 0.6602], ["Mg", 0.6805, 0.9404, 0.4506], ["O", 0.3325, 0.0398, 0.2695], ["O", 0.8945, 0.5412, 0.2347], ["Mg", 0.6104, 0.7397, 0.2822], ["Mg", 0.1668, 0.9797, 0.2372], ["O", 0.2327, 0.2575, 0.9138], ["O", 0.4918, 0.1541, 0.4481], ["Mg", 0.964, 0.4923, 0.5619], ["Mg", 0.637, 0.4381, 0.9215], ["Mg", 0.663, 0.0411, 0.2274], ["O", 0.0836, 0.5484, 0.6779], ["O", 0.6027, 0.4599, 0.6236], ["O", 0.0612, 0.1277, 0.7215], ["Zr", 0.3298, 0.0807, 0.4476], ["O", 0.7126, 0.461, 0.0832], ["O", 0.7549, 0.0043, 0.0772]]}, "run_times": ["r²SCAN and HSE06 on the channel's crystal in our DFT code (8 atoms): 8 s on 16 vCPUs (Intel Xeon).", "melt, quench and vibrations of the glass with PET-MAD, 6 runs (126 atoms): 2,578 to 4,205 s each on 4 vCPUs (AMD EPYC).", "r²SCAN relaxation of the glass in our DFT code, 6 runs (126 atoms): 123 to 286 s each on 16 vCPUs (AMD EPYC, Intel Xeon).", "levels of the glass in our DFT code, once with HSE06 and twice with dielectric-dependent PBE0, 6 runs (126 atoms): 261 to 493 s each on 16 vCPUs (AMD EPYC, Intel Xeon).", "melt and quench of the insulator on the channel with PET-MAD, 10 runs (298 atoms): 1,507 to 1,904 s each on 16 vCPUs (AMD EPYC).", "r²SCAN relaxation of the stack in our DFT code, 10 runs (394 atoms): 179 to 735 s each on 16 vCPUs (AMD EPYC, Intel Xeon)."]}